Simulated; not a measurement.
{"formula": "CsSrCuBr4", "space_group": "P2_1/m", "property": "orbital make-up of the electronic states", "method": {"name": "r²SCAN+rVV10, with Löwdin's projections of the states", "program": "our DFT code", "known_error": "In our tests on 61 crystals, our DFT code and VASP agreed within 0.05 eV on a centre and 1 point on a share nine times in ten, but another choice of orbitals often changes a share by 10 to 60% of itself, and typically moves a centre by 0.1 eV, or by 0.3 for an early metal's d and 0.7 for a metal's p."}, "notes": ["Our DFT code projects the states on free atoms' orbitals, made orthogonal by Löwdin's method, and our own script averages over energy, so counts and shares are approximate.", "A shell's centre is the mean energy of the middle 80% of its filled states, over all its element's atoms, and its marks are the means around their 10% and 90% points. Its count includes its share of the bonds, so a formally empty shell has one too.", "Energies are from the valence-band top, and states are counted down to −12 eV, or −17 for Cs 5p and Br 4p. A shell may have gaps between its marks, so its centre is a mean and needn't be a level. Weight in a distant band can pull a mark far out, and the centre too.", "The shares of the highest filled and the lowest empty state are means over any states that are degenerate with them. Those within 0.3 eV can differ, since a flatter band nearby can outweigh that state.", "The empty d shell of Sr is projected on for the shares, and not for the counts.", "The empty d shell of Cs isn't projected on, so the other atoms' shares take in part of that weight.", "The d shell of Sr is wide enough to take in part of the neighbours' states, so its weight in the filled states can be too high.", "These states are calculated without spin–orbit coupling, which would split Br 4p and Cs 5p.", "The remaining notes are on the crystal's structure and ground state.", "r²SCAN binds monovalent Cu in halides too weakly against divalent Cu and the metal, by 0.3 to 0.5 eV for each Cu atom in our tests against measurement. So it makes the real CuCl, CuBr and CuI unstable, and halides with less Cu too stable.", "r²SCAN+rVV10 puts Cu's and Ag's filled d levels too high, so such a compound's gap is typically 1 to 2 eV too narrow, and can close."], "caution": "Some of these results are doubtful; see the notes after them.", "values": {"filled_shells": {"Cs 5p": {"electrons_per_atom": 6.0, "centre_eV": -8.37, "lower_mark_eV": -8.5, "upper_mark_eV": -8.2}, "Cu 3d": {"electrons_per_atom": 9.9, "centre_eV": -0.72, "lower_mark_eV": -3.1, "upper_mark_eV": -0.2}, "Br 4p": {"electrons_per_atom": 5.7, "centre_eV": -3.18, "lower_mark_eV": -4.3, "upper_mark_eV": -1.7}}, "shares_within_0.3_eV_of_the_valence_band_top_percent": {"Cu 3d": 74, "Br 4p": 23, "Sr 4d": 1, "the rest": 2}, "shares_within_0.3_eV_of_the_conduction_band_bottom_percent": {"Br 4p": 6, "Sr 4d": 6, "the rest": 88}, "shares_of_the_highest_filled_state_percent": {"Cu 3d": 68, "Br 4p": 31, "the rest": 1}, "shares_of_the_lowest_empty_state_percent": {"Sr 4d": 4, "Br 4p": 4, "the rest": 92}}, "structure": {"cell": {"a": 6.689, "b": 7.351, "c": 9.829, "beta": 111.9}, "sites": [["Cs", "2e", 0.2447, 0.25, 0.0592], ["Sr", "2e", 0.2287, 0.25, 0.5541], ["Cu", "2e", 0.793, 0.25, 0.6844], ["Br", "2e", 0.5724, 0.25, 0.4259], ["Br", "2e", 0.6148, 0.25, 0.8554], ["Br", "4f", 0.0373, 0.5107, 0.7186]], "relaxed_in": "r²SCAN+rVV10", "starting_structure": "a calculated one from the Alexandria database"}, "ground_state": {"method": "r²SCAN+rVV10", "program": "our DFT code", "energy_above_hull_meV_per_atom": 15, "magnetic_order": "none"}, "notes_on_the_results": {"notes": ["The highest energy at which Cs 5p holds most of the states is −8.23 eV, and the next band begins 3.15 eV above that.", "The rest of the states lies in shells that aren't named, such as most elements' outer s, or in no orbital, as between the atoms. At the conduction-band bottom it is so large that the named shells are a poor description. Most metals' empty p shells aren't projected on, so their neighbours' counts and shares take in part of that weight."]}, "run_times": {"this_property": ["Our DFT code, r²SCAN+rVV10 single point with density of states, 2 runs (14 atoms, 48 k-points, 432-point k-mesh for the density of states): 56 to 61 s each on 16 vCPUs (Intel Xeon).", "Of these, the runs added for the analysis of the shells (methods run: r²SCAN+rVV10) used 16 vCPU-minutes.", "Of these, the runs added for the analysis of the band edges (methods run: r²SCAN+rVV10) used 15 vCPU-minutes.", "A calculation may also rest on runs that weren't added for it."]}}